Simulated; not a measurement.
{"property": "capture of carriers at a defect's level", "host": "zinc-blende InP", "formula": "InP", "space_group": "F-43m", "defect": "As on a site of In", "symbol": "As_In", "level": "(+2/+1)", "series": ["Capture at the levels of As_In in zinc-blende InP", "Capture at the (+2/+1) level of As_In in zinc-blende InP, alone and with a neighbouring defect", "Capture at the (+2/+1) level of defects on a site of In in zinc-blende InP", "Capture at the (+2/+1) level of As on a cation's site, in several hosts"], "method": "Every value is calculated by DFT, and not measured, in our plane-wave PAW DFT code. Each is under its method's name: the screened hybrid HSE06; DD-r²SCAN, which is r²SCAN with a share of 1/ε∞ = 0.103 of unscreened exact exchange; the middle-range hybrid HISS; or plain r²SCAN, whose gap is too narrow. The cell has 216 sites, on r²SCAN's lattice, with one mean-value k-point and smooth cutoffs centred on 300 eV (HSE06 and HISS) and 390 eV (DD-r²SCAN and r²SCAN). Each charge's start came from a search of many sites, shapes and spins in r²SCAN and HSE06, on an earlier build. HSE06 relaxed those starts. To find two states that a downhill path joins, one charge's structure is then given the other charge and relaxed. Each method relaxed both states at those spins, and followed each along the line through the minima, with closed shells kept unpolarised. Lower electronic states were searched for at both minima's structures, and not at the other points. The points take a looser SCF tolerance than the default, which moved a test's energy by under 0.2 meV. Where the carrier leaves its orbital on the defect, the difference of the two curves is extended as a straight line. Levels have Kumagai and Oba's correction (Phys. Rev. B 89, 195205), and count from that method's own band edges. The ions beyond the cell are added, as a second vibration that a point charge displaces, to the relaxation energies, Huang–Rhys factors, light, barriers and cross-sections. Cross-sections follow Alkauskas, Yan and Van de Walle (Phys. Rev. B 90, 075202), on each method's anharmonic curves. All take HSE06's electron–phonon coupling with the bands within 26 meV of the edge, uncorrected for the cell's charge, and a point charge's Sommerfeld factor at HSE06's harmonic mean mass. That analysis is by our own code. There is no spin–orbit coupling, dispersion term, vibrational entropy or narrowing of the gap by vibrations.", "lab_check": {"result": "This kind missed most of the marks that were set before it was compared with measurements. Only its levels passed. The figures are HSE06's, mostly for Si, Ge and GaN, and no gate oxide or silicon nitride was checked.", "levels": "Passed in HSE06 and DD-r²SCAN, and missed in the other two. 55 of 57 were found, and missed by 0.13 eV on average (10% of the gap), and by up to 0.67. DD-r²SCAN's missed by 0.13, HISS's by 0.18 and r²SCAN's by 0.28. Differences within a host missed by 0.14 eV, which is 90% of their mean size, though those over 0.2 eV had the right sign in 93% of pairs. The only three in oxides (Ga₂O₃ and ZnO) were all about 0.4 eV too shallow (34 to 71% of their depth). HSE06's gaps of GaN and AlN are 8% too narrow, and the other hybrids' 5 to 16% too wide. Oxides' gaps may be further off.", "relaxation_energies": "Missed. 20 were too large by 0.17 eV on average (53% of the measured mean), as an offset and not a factor, and the other hybrids' were larger still. In GaN about 0.07 eV of that comes from how the measured ones are defined. Changes within a host were good to 28%, and those over 0.1 eV had the right sign in 96% of pairs. Ten phonon energies were 37% too low, largely as they leave out the ions beyond the cell.", "light": "Missed. All 16 energies were too low, by 0.45 eV on average (17%; DD-r²SCAN's missed by 12% and HISS's by 11%) and by up to 1.3 in ZnO, though changes over 0.2 eV within a host all had the right sign. Ten widths in GaN were within 11% on average, but their order was unreliable.", "cross_sections": "Missed badly. 30 of 44 got a value. The 16 that release under three times their relaxation energy were off by a median factor of 10, and by up to 10⁵. The other 14 were off by a median factor of about 6,000, and by up to 10¹⁰ or more, nearly all too low, as were all 7 at attractive centres.", "barriers": "Missed. The cross-sections' own had a value for only 11, which missed by 0.02 eV on average, or as much as their size. Of the 16 classical barriers on the curves, 8 were under 0.1 eV, and the rest were 0.12 to 2.3 eV. So a high barrier or a small cross-section here doesn't show that the real capture is slow."}, "known_error": "A random sample, of 69 levels of 25 defects, was repeated in HSE06 in a cell about twice as large, at one k-point. In gaps over 2 eV the levels moved by 0.3% of the gap on average, the relaxation energies by 1.5% of their mean and the barriers by 5% of theirs. In narrower gaps those were 1.3%, 7% and 27%, the last mostly in a few cases. Cross-sections typically moved under twofold, but at worst by over 10⁵ (in Ge). By the later, fuller set of those repeats, about one in nine distances between the minima, and one in seven Huang–Rhys factors, moved by 10% or more. Searching 26 crossings in all coordinates changed their barriers by about 20% of their mean, and lowered 5 by over 0.1 eV. In a small cell, VASP's HSE06 repeated 172 sums of the two relaxation energies to 0.3% of their mean in the wider gaps, and to 0.5% in the narrower. In one more it ended in another electronic state, and was 55% higher. A barrier that rests on an extended curve is rough. Searching 61 defects again, with three times the random moves, found a lower state at 7 of their 183 stable charges (4%).", "definitions": "Q is the mass-weighted distance along the straight line from the higher charge's minimum (x = 0) to the lower's (x = 1). A charge's relaxation energy is its energy at the other's structure above its own minimum. Its phonon energy is from the cell's curvature along Q about that minimum, and its Huang–Rhys factor counts the phonons in its relaxation. A barrier on the curves is the least classical energy at which the two states meet, with the carrier at its band's edge. Tunnelling or a crossing off the line can make a real activation energy far lower, and a repulsive centre's field adds to it. Marcus's is (released − λ)²/4λ, for the mean relaxation energy λ, where the two are within twofold. A capture is inverted if it releases more than the final charge's relaxation energy. Light's energies are vertical ones, between the level and that band's edge. They're given where they lie in the gap and both charges keep the carrier on the defect, and don't show that it glows. A width is at half height, for a Gaussian. It takes one vibration along the line for all those in the cell, and so is narrower than they would give wherever soft and stiff ones both take part. A cross-section is for direct capture by many phonons alone, into one final structure, and is the coefficient over √(3kT/m), with the density-of-states mass. It leaves out capture through excited or hydrogen-like states, other vibrations, Auger capture and light, so a real one can be far larger. The carrier is taken to be in its band, though many oxides trap holes by themselves. A host's atom between the sites, with an empty site beside it, has sometimes just swung aside by about 1 Å, with its bonds whole. A small v is a vacancy.", "notes_with_values_in_HSE06_unless_they_name_another_method": ["Some of these results are doubtful; see the notes after them."], "band_gap_eV": {"HSE06": 1.35, "DD-r²SCAN": 1.48, "HISS": 1.73, "r²SCAN": 1.03}, "level_above_valence_band_eV": {"HSE06": 0.63, "DD-r²SCAN": 0.59, "HISS": 0.85, "r²SCAN": 0.32}, "distance_between_the_minima_u½Å": {"HSE06": 1.86, "DD-r²SCAN": 1.87, "HISS": 1.9, "r²SCAN": 1.81}, "longest_move_of_an_atom_Å": {"HSE06": 0.1, "DD-r²SCAN": 0.11, "HISS": 0.11, "r²SCAN": 0.1}, "part_of_each_relaxation_energy_from_ions_beyond_the_cell_eV": 0.03, "states": [{"charge": 2, "net_spin_μB": 0, "structure_in_HSE06": "One As lies on a 4-fold site of In, with 4 P at 2.37 to 2.38 Å.", "relaxation_energy_eV": {"HSE06": 0.26, "DD-r²SCAN": 0.26, "HISS": 0.3, "r²SCAN": 0.23}, "phonon_energy_meV": {"HSE06": 25, "DD-r²SCAN": 25, "HISS": 26, "r²SCAN": 24}, "Huang_Rhys_factor": {"HSE06": 10.0, "DD-r²SCAN": 10.0, "HISS": 11.0, "r²SCAN": 9.3}}, {"charge": 1, "net_spin_μB": 1, "structure_in_HSE06": "One As lies on a 4-fold site of In, with 4 P at 2.46 to 2.48 Å.", "relaxation_energy_eV": {"HSE06": 0.27, "DD-r²SCAN": 0.28, "HISS": 0.3, "r²SCAN": 0.25}, "phonon_energy_meV": {"HSE06": 24, "DD-r²SCAN": 24, "HISS": 25, "r²SCAN": 23}, "Huang_Rhys_factor": {"HSE06": 11.0, "DD-r²SCAN": 11.0, "HISS": 12.0, "r²SCAN": 10.0}}], "electron_capture": {"reaction": "As_In(+2) + e⁻ → As_In(+1)", "centre": "attractive", "energy_released_eV": {"HSE06": 0.72, "DD-r²SCAN": 0.89, "HISS": 0.88, "r²SCAN": 0.71}, "barrier_rests_on_an_extended_curve_in": "HSE06, DD-r²SCAN, HISS and r²SCAN", "barrier_on_the_curves_eV": {"HSE06": 0.22, "DD-r²SCAN": 0.4, "HISS": 0.33, "r²SCAN": 0.25}, "Marcus's_barrier_eV": {"HSE06": 0.19, "DD-r²SCAN": 0.35, "HISS": 0.28, "r²SCAN": 0.23}, "emitted_light_eV": {"HSE06": 0.45, "DD-r²SCAN": 0.61, "HISS": 0.58, "r²SCAN": 0.46}, "its_width_at_0_K_eV": {"HSE06": 0.2, "DD-r²SCAN": 0.2, "HISS": 0.21, "r²SCAN": 0.19}, "absorbed_light_that_frees_the_carrier_eV": {"HSE06": 0.98, "DD-r²SCAN": 1.15, "HISS": 1.18, "r²SCAN": 0.94}, "doubts_on_the_cross_section": "An attractive centre often captures much faster through its hydrogen-like states.", "direct_multiphonon_cross_section_at_300_K_cm²": {"HSE06": 2.3e-15, "DD-r²SCAN": 3.1e-17, "HISS": 1.4e-16, "r²SCAN": 1.1e-15}, "its_range_among_the_hybrids_in_decades": 1.9, "in_HSE06": {"coupling_eV_per_u½Å": 0.067, "coupling_taken_at": "As_In(+1)", "Sommerfeld_factor_at_300_K": 7.3, "coefficient_at_300_K_cm³_per_s": 9.5e-08, "cross_section_cm²": {"150 K": 4.8e-16, "450 K": 6.6e-15}, "its_activation_energy_near_300_K_eV": 0.07}}, "hole_capture": {"reaction": "As_In(+1) + h⁺ → As_In(+2)", "centre": "repulsive", "energy_released_eV": {"HSE06": 0.63, "DD-r²SCAN": 0.59, "HISS": 0.85, "r²SCAN": 0.32}, "barrier_on_the_curves_eV": {"HSE06": 0.16, "DD-r²SCAN": 0.12, "HISS": 0.3, "r²SCAN": 0.01}, "Marcus's_barrier_eV": {"HSE06": 0.13, "DD-r²SCAN": 0.1, "HISS": 0.25, "r²SCAN": 0.01}, "emitted_light_eV": {"HSE06": 0.37, "DD-r²SCAN": 0.33, "HISS": 0.55, "r²SCAN": 0.09}, "its_width_at_0_K_eV": {"HSE06": 0.19, "DD-r²SCAN": 0.19, "HISS": 0.2}, "absorbed_light_that_frees_the_carrier_eV": {"HSE06": 0.9, "DD-r²SCAN": 0.87, "HISS": 1.15, "r²SCAN": 0.57}, "doubts_on_the_cross_section": "The coupling along the line is very weak, as it is where symmetry forbids it, so other vibrations, or a band just past the edge, may carry the capture.", "direct_multiphonon_cross_section_at_300_K_cm²": {"HSE06": 6.8e-20, "DD-r²SCAN": 1.6e-19, "HISS": 1.4e-21, "r²SCAN": 3.1e-18}, "its_range_among_the_hybrids_in_decades": 2.1, "in_HSE06": {"coupling_eV_per_u½Å": 0.0009, "coupling_taken_at": "As_In(+2)", "Sommerfeld_factor_at_300_K": 0.081, "coefficient_at_300_K_cm³_per_s": 9.6e-13, "cross_section_cm²": {"150 K": 5.3e-21, "450 K": 2.7e-19}, "its_activation_energy_near_300_K_eV": 0.1}}, "agreement_between_methods": {"the_level_lies": {"in the gap's lower half": "HSE06, DD-r²SCAN, HISS and r²SCAN"}, "the_lower_barrier_on_the_curves_is": {"the hole's": "HSE06, DD-r²SCAN and r²SCAN", "neither, within 0.05 eV or both too high": "HISS"}, "the_electron's_capture_is": {"inverted": "HSE06, DD-r²SCAN, HISS and r²SCAN"}, "the_hole's_capture_is": {"inverted": "HSE06, DD-r²SCAN, HISS and r²SCAN"}, "range_of_λ_among_the_hybrids_as_percent_of_its_mean": 13}, "atoms_in_HSE06": {"orbital_that_takes_the_carrier": "By Löwdin's projections at x = 0.5 and one k-point, which can make like atoms differ, it has 17% on As1 (mostly s), 14% on P1 (mostly p), 14% on P2 (mostly p), 14% on P3 (mostly p) and 12% on P4 (mostly p), and 6% on the half of the atoms that is furthest from the defect.", "bonds_and_near_distances_that_change_most_Å_from_+2_to_+1": ["P1–As1 2.374 → 2.475", "P2–As1 2.374 → 2.475", "P3–As1 2.374 → 2.474", "P4–As1 2.375 → 2.459", "P1–In2 2.657 → 2.601", "In1–P2 2.656 → 2.601"], "columns": "atom | place at x = 0, in Å from the defect's middle | move to x = 1, in Å | moments at x = 0 and 1, in μB | Bader charges likewise", "nearest_atoms": ["As1 | 0.00 0.00 0.00 | 0.00 0.00 0.00 | 0.00 0.08 | 0.29 0.39", "P1 | -1.37 -1.37 1.37 | -0.07 -0.06 0.06 | 0.00 0.15 | -0.69 -0.78", "P2 | 1.37 1.37 1.37 | 0.06 0.07 0.06 | 0.00 0.15 | -0.69 -0.78", "P3 | 1.37 -1.37 -1.37 | 0.06 -0.06 -0.07 | 0.00 0.15 | -0.69 -0.78", "P4 | -1.37 1.37 -1.37 | -0.04 0.05 -0.05 | 0.00 0.13 | -0.69 -0.78", "In1 | 2.95 2.95 -0.06 | 0.00 0.00 0.03 | 0.00 0.01 | 0.98 0.98", "In2 | -2.95 -2.95 -0.06 | 0.00 0.00 0.03 | 0.00 0.01 | 0.98 0.98"]}, "curves_in_HSE06": {"columns": "x | Q in u½Å | the cell's energy in eV above its own minimum, of As_In(+2) | of As_In(+1). Brackets mark a point that the curve leaves out, as one charge's electrons are changing their state there or before it, and a dash one that wasn't obtained.", "points": ["-2.83 | -5.25 | 2.635 | –", "-2.16 | -4.00 | 1.429 | –", "-1.48 | -2.74 | 0.626 | (1.484)", "-0.76 | -1.41 | 0.154 | 0.754", "0.00 | 0.00 | 0.000 | 0.241", "0.25 | 0.46 | 0.015 | 0.135", "0.50 | 0.93 | 0.061 | 0.059", "0.75 | 1.39 | 0.134 | 0.015", "1.00 | 1.86 | 0.233 | 0.000", "1.77 | 3.28 | 0.693 | 0.135", "2.63 | 4.87 | 1.448 | 0.591", "3.52 | 6.54 | (2.462) | 1.390", "4.49 | 8.33 | (3.644) | 2.590"]}, "host_crystal": {"primitive_cell_Å": ["2.9534 -2.9534 0.0000", "-2.9534 0.0000 -2.9533", "2.9534 2.9534 0.0000"], "supercell_matrix": [[-3, -6, -3], [-3, 0, 3], [-3, 0, -3]], "nearest_image_Å": 17.7, "means_over_directions_in_r²SCAN": {"optical_permittivity": 9.74, "static_permittivity": 12.7, "mean_longitudinal_optical_phonon_meV": 42}, "masses_of_one_band_and_valley_in_HSE06": {"electron": {"density_of_states": 0.081, "harmonic_mean": 0.081}, "hole": {"density_of_states": 0.68, "harmonic_mean": 0.17}}}, "notes_on_the_results": {"notes_with_values_in_HSE06_unless_they_name_another_method": ["In this host bonds that should be equal can come out slightly unequal. "]}, "run_times": ["HSE06 relaxation and search for lower electronic states in our DFT code, 3 runs (216 atoms): 30 to 37 s each on one H100.", "HSE06 in our DFT code: both charges' relaxations, the points of both curves, and the searches for lower electronic states (216 atoms): 282 s on one H100.", "HSE06 relaxation of the perfect supercell, and band edges in the primitive cell, in our DFT code (216 atoms): 16 s on one H200.", "HSE06 electron–phonon couplings with the band edges in our DFT code (216 atoms): 213 s on one H100.", "DD-r²SCAN in our DFT code: both charges' relaxations, the points of both curves, and the searches for lower electronic states (216 atoms): 397 s on one H100.", "DD-r²SCAN relaxation of the perfect supercell, and band edges in the primitive cell, in our DFT code (216 atoms): 18 s on one H100.", "HISS in our DFT code: both charges' relaxations, the points of both curves, and the searches for lower electronic states (216 atoms): 310 s on one H100.", "HISS relaxation of the perfect supercell, and band edges in the primitive cell, in our DFT code (216 atoms): 27 s on one H200.", "r²SCAN in our DFT code: both charges' relaxations, the points of both curves, and the searches for lower electronic states (216 atoms): 2,712 s on 32 vCPUs (AMD EPYC 9755).", "r²SCAN relaxation of the perfect supercell, and band edges in the primitive cell, in our DFT code (216 atoms): 38 s on 32 vCPUs (AMD EPYC)."]}